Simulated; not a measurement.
{"series": "Binding of L, with a charge of 0, to give Ag(I) with 2 × L, at a net charge of +1", "what_changes": "the ligand L", "about": "These values are gathered from the members' own records, and the series may have further members that aren't given here. A pair of members is compared in the methods that have both. The methods disagree on it if two put it in opposite orders, each by more than any stated margin, and it's otherwise too close to tell if one is within that margin. Signs are counted likewise. A percentage is null where the mean size is within the margin. Agreement between methods doesn't show that they're right.", "quantities": [{"quantity": "log₁₀ K of binding, with 12 outer waters", "methods_and_checks": ["Single points in def2-TZVPD and SMD water, with any CCSD(T) in a local approximation (DLPNO) and near its basis limit, on B3LYP-D4's structures and vibrations of the lowest forms that a learned potential proposed, at 25 °C. Any CCSD(T) has ωB97M-V's outer waters. All methods share their arrangements, which scatter by about 6 kJ/mol a solute, so small differences between members may be chance. Against 553 binding constants that were measured, or follow from measured constants, ωB97M-V's values with 12 outer waters were 2.5 powers of ten off on average (50% of their mean size), with a mean error of +1.8. The other methods' average misses were: PBE0-D3(BJ) 3.3, r²SCAN-D4 2.9, CCSD(T) 2.5 (on 131). Between like-charged cases that differ only in the ion or the ligand, the 2741 changes were off by 67% of their measured mean size, and 92% of the 1754 of a power of ten or more had the right sign. Within one oxidation state, the 2708 changes were off by 67% of their measured mean size, and 92% of the 1736 of a power of ten or more had the right sign. The check of ωB97M-V, whose marks were 2 powers of ten, 50% and 85%, was missed."], "members": [{"member": "1,2,4-triazole, as C₂H₃N₃", "note": "[Ag(C₂H₃N₃)(H₂O)₂]⁺ + C₂H₃N₃ ⇌ [Ag(C₂H₃N₃)₂]⁺ + 2 H₂O.", "ωB97M-V": 3.3, "PBE0-D3(BJ)": 6.3, "r²SCAN-D4": 4.2, "CCSD(T)": 5.0}, {"member": "ammonia, as NH₃", "note": "[Ag(NH₃)(H₂O)]⁺ + NH₃ ⇌ [Ag(NH₃)₂]⁺ + H₂O.", "ωB97M-V": 3.5, "PBE0-D3(BJ)": 3.0, "r²SCAN-D4": 3.0}, {"member": "ethanolamine, as C₂H₇NO", "note": "[Ag(C₂H₇NO)(H₂O)]⁺ + C₂H₇NO ⇌ [Ag(C₂H₇NO)₂]⁺ + H₂O.", "ωB97M-V": 3.9, "PBE0-D3(BJ)": 4.1, "r²SCAN-D4": 3.0}, {"member": "ethylenediamine, as C₂H₈N₂", "note": "[Ag(C₂H₈N₂)(H₂O)₂]⁺ + C₂H₈N₂ ⇌ [Ag(C₂H₈N₂)₂]⁺ + 2 H₂O. Its record lists a doubt.", "ωB97M-V": 5.8, "PBE0-D3(BJ)": 5.3, "r²SCAN-D4": 5.8, "CCSD(T)": 6.6}, {"member": "hydroxylamine, as NH₂OH", "note": "[Ag(NH₂OH)(H₂O)₂]⁺ + NH₂OH ⇌ [Ag(NH₂OH)₂(H₂O)₂]⁺.", "ωB97M-V": 1.8, "PBE0-D3(BJ)": 2.0, "r²SCAN-D4": 2.4}, {"member": "imidazole, as C₃H₄N₂", "note": "[Ag(C₃H₄N₂)(H₂O)₂]⁺ + C₃H₄N₂ ⇌ [Ag(C₃H₄N₂)₂]⁺ + 2 H₂O.", "ωB97M-V": 6.0, "PBE0-D3(BJ)": 6.8, "r²SCAN-D4": 6.1, "CCSD(T)": 7.8}, {"member": "pyrazole, as C₃H₄N₂", "note": "[Ag(C₃H₄N₂)(H₂O)₂]⁺ + C₃H₄N₂ ⇌ [Ag(C₃H₄N₂)₂]⁺ + 2 H₂O.", "ωB97M-V": 2.4, "PBE0-D3(BJ)": 4.1, "r²SCAN-D4": 3.7}], "agreement": {"margin": 0.5, "all methods": {"on_each_member's_sign": {"agree": 7, "disagree": 0}, "on_each_pair's_order": {"agree": 12, "disagree": 4, "too_close_to_tell": 5}}, "PBE0-D3(BJ) against ωB97M-V": {"on_each_member's_sign": {"agree": 7, "disagree": 0}, "on_each_pair's_order": {"agree": 13, "disagree": 3, "too_close_to_tell": 5}, "mean_difference": 0.7, "mean_absolute_difference_as_percent_of_the_mean_size": 25.8, "mean_absolute_difference_in_changes_between_members_as_percent_of_their_mean_size": 77.5}, "r²SCAN-D4 against ωB97M-V": {"on_each_member's_sign": {"agree": 7, "disagree": 0}, "on_each_pair's_order": {"agree": 14, "disagree": 3, "too_close_to_tell": 4}, "mean_difference": 0.214, "mean_absolute_difference_as_percent_of_the_mean_size": 16.1, "mean_absolute_difference_in_changes_between_members_as_percent_of_their_mean_size": 50.0}, "CCSD(T) against ωB97M-V": {"on_each_member's_sign": {"agree": 3, "disagree": 0}, "on_each_pair's_order": {"agree": 2, "disagree": 0, "too_close_to_tell": 1}, "mean_difference": 1.43, "mean_absolute_difference_as_percent_of_the_mean_size": 28.5, "mean_absolute_difference_in_changes_between_members_as_percent_of_their_mean_size": 37.0}}}, {"quantity": "log₁₀ K of binding, with no outer waters", "methods_and_checks": ["Single points in def2-TZVPD and SMD water, with any CCSD(T) in a local approximation (DLPNO) and near its basis limit, on B3LYP-D4's structures and vibrations of the lowest forms that a learned potential proposed, at 25 °C. Each species' form was chosen by ωB97M-V, allowing for outer waters, and so needn't be its lowest without them, or in another method. Against 553 binding constants that were measured, or follow from measured constants, ωB97M-V's values with no outer waters were 9.3 powers of ten off on average (185% of their mean size), with a mean error of +9.3. The other methods' average misses were: PBE0-D3(BJ) 10.0, r²SCAN-D4 10.1, LC-ωPBE-D3(BJ) 10.4, CCSD(T) 9.1 (on 188). Between like-charged cases that differ only in the ion or the ligand, the 2741 changes were off by 121% of their measured mean size, and 93% of the 1754 of a power of ten or more had the right sign. Within one oxidation state, the 2708 changes were off by 120% of their measured mean size, and 93% of the 1736 of a power of ten or more had the right sign. The check of ωB97M-V, whose marks were 2 powers of ten, 50% and 85%, was missed."], "members": [{"member": "1,2,4-triazole, as C₂H₃N₃", "note": "[Ag(C₂H₃N₃)(H₂O)₂]⁺ + C₂H₃N₃ ⇌ [Ag(C₂H₃N₃)₂]⁺ + 2 H₂O.", "ωB97M-V": 3.5, "PBE0-D3(BJ)": 5.0, "r²SCAN-D4": 4.4, "LC-ωPBE-D3(BJ)": 5.3, "CCSD(T)": 5.3}, {"member": "ammonia, as NH₃", "note": "[Ag(NH₃)(H₂O)₃]⁺ + NH₃ ⇌ [Ag(NH₃)₂]⁺ + 3 H₂O.", "ωB97M-V": 9.1, "PBE0-D3(BJ)": 11.2, "r²SCAN-D4": 10.1, "LC-ωPBE-D3(BJ)": 11.2, "CCSD(T)": 11.5}, {"member": "ethanolamine, as C₂H₇NO", "note": "[Ag(C₂H₇NO)(H₂O)]⁺ + C₂H₇NO ⇌ [Ag(C₂H₇NO)₂]⁺ + H₂O.", "ωB97M-V": 5.4, "PBE0-D3(BJ)": 6.8, "r²SCAN-D4": 7.1, "LC-ωPBE-D3(BJ)": 6.4, "CCSD(T)": 6.5}, {"member": "ethylenediamine, as C₂H₈N₂", "note": "[Ag(C₂H₈N₂)(H₂O)₂]⁺ + C₂H₈N₂ ⇌ [Ag(C₂H₈N₂)₂]⁺ + 2 H₂O. Its record lists a doubt.", "ωB97M-V": 6.8, "PBE0-D3(BJ)": 7.5, "r²SCAN-D4": 7.1, "LC-ωPBE-D3(BJ)": 8.3, "CCSD(T)": 7.7}, {"member": "hydroxylamine, as NH₂OH", "note": "[Ag(NH₂OH)(H₂O)₃]⁺ + NH₂OH ⇌ [Ag(NH₂OH)₂(H₂O)]⁺ + 2 H₂O.", "ωB97M-V": 3.3, "PBE0-D3(BJ)": 5.0, "r²SCAN-D4": 4.8, "LC-ωPBE-D3(BJ)": 4.5, "CCSD(T)": 4.9}, {"member": "imidazole, as C₃H₄N₂", "note": "[Ag(C₃H₄N₂)(H₂O)₂]⁺ + C₃H₄N₂ ⇌ [Ag(C₃H₄N₂)₂]⁺ + 2 H₂O.", "ωB97M-V": 6.4, "PBE0-D3(BJ)": 7.8, "r²SCAN-D4": 7.4, "LC-ωPBE-D3(BJ)": 8.2, "CCSD(T)": 8.1}, {"member": "pyrazole, as C₃H₄N₂", "note": "[Ag(C₃H₄N₂)(H₂O)₃]⁺ + C₃H₄N₂ ⇌ [Ag(C₃H₄N₂)₂]⁺ + 3 H₂O.", "ωB97M-V": 5.6, "PBE0-D3(BJ)": 7.8, "r²SCAN-D4": 6.7, "LC-ωPBE-D3(BJ)": 8.2, "CCSD(T)": 8.0}], "agreement": {"margin": 0.5, "all methods": {"on_each_member's_sign": {"agree": 7, "disagree": 0}, "on_each_pair's_order": {"agree": 14, "disagree": 0, "too_close_to_tell": 7}}, "PBE0-D3(BJ) against ωB97M-V": {"on_each_member's_sign": {"agree": 7, "disagree": 0}, "on_each_pair's_order": {"agree": 16, "disagree": 0, "too_close_to_tell": 5}, "mean_difference": 1.57, "mean_absolute_difference_as_percent_of_the_mean_size": 27.4, "mean_absolute_difference_in_changes_between_members_as_percent_of_their_mean_size": 24.8}, "r²SCAN-D4 against ωB97M-V": {"on_each_member's_sign": {"agree": 7, "disagree": 0}, "on_each_pair's_order": {"agree": 15, "disagree": 0, "too_close_to_tell": 6}, "mean_difference": 1.07, "mean_absolute_difference_as_percent_of_the_mean_size": 18.7, "mean_absolute_difference_in_changes_between_members_as_percent_of_their_mean_size": 22.0}, "LC-ωPBE-D3(BJ) against ωB97M-V": {"on_each_member's_sign": {"agree": 7, "disagree": 0}, "on_each_pair's_order": {"agree": 16, "disagree": 0, "too_close_to_tell": 5}, "mean_difference": 1.71, "mean_absolute_difference_as_percent_of_the_mean_size": 29.9, "mean_absolute_difference_in_changes_between_members_as_percent_of_their_mean_size": 27.6}, "CCSD(T) against ωB97M-V": {"on_each_member's_sign": {"agree": 7, "disagree": 0}, "on_each_pair's_order": {"agree": 16, "disagree": 0, "too_close_to_tell": 5}, "mean_difference": 1.7, "mean_absolute_difference_as_percent_of_the_mean_size": 29.7, "mean_absolute_difference_in_changes_between_members_as_percent_of_their_mean_size": 29.2}}}, {"quantity": "the product's shortest bond from the centre to that ligand, in Å", "methods_and_checks": ["B3LYP-D4 in C-PCM water, with no outer waters. Each species' form was chosen by ωB97M-V, allowing for outer waters, and so needn't be its lowest without them, or in another method."], "members": [{"member": "1,2,4-triazole, as C₂H₃N₃", "note": "In [Ag(C₂H₃N₃)₂]⁺.", "B3LYP-D4": 2.105}, {"member": "ammonia, as NH₃", "note": "In [Ag(NH₃)₂]⁺.", "B3LYP-D4": 2.134}, {"member": "ethanolamine, as C₂H₇NO", "note": "In [Ag(C₂H₇NO)₂]⁺.", "B3LYP-D4": 2.154}, {"member": "ethylenediamine, as C₂H₈N₂", "note": "In [Ag(C₂H₈N₂)₂]⁺.", "B3LYP-D4": 2.379}, {"member": "hydroxylamine, as NH₂OH", "note": "In [Ag(NH₂OH)₂(H₂O)]⁺.", "B3LYP-D4": 2.166}, {"member": "imidazole, as C₃H₄N₂", "note": "In [Ag(C₃H₄N₂)₂]⁺.", "B3LYP-D4": 2.095}, {"member": "pyrazole, as C₃H₄N₂", "note": "In [Ag(C₃H₄N₂)₂]⁺.", "B3LYP-D4": 2.101}]}]}